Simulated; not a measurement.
{"step": "AlH2(Cp)* → AlH(Cp)* + H*", "abbreviations": {"Cp": "cyclopentadienyl, C5H5"}, "face": "CoAl(110)", "about": "Part of a network of reactions for the thermal atomic layer deposition of CoAl on itself. The slab was cut from the crystal at rev-vdW-DF2's lattice (a = 2.839 Å), and is 6.2 Å thick, with its lowest 50% of atoms held and Al and Co outermost. It's the face that NiAl and RhAl have lowest in rev-vdW-DF2, and its surface energy is 5% above that of CoAl's own lowest, (210), at the middle of the film's range of chemical potentials. In rev-vdW-DF2's tests of this slab with Cl, CO and an adatom, a finer k-mesh than the energies' moved an energy of adsorption by up to 0.02 eV (0.8%), a wider cell (where the site was the same) by 0.006 eV (0.3%), and more held layers by 0.04 eV (1.9%), where the percentages are of those energies' mean size. The clean slab has no moment in rev-vdW-DF2, but r²SCAN+rVV10 has a magnetic state that is 41 meV an atom lower, which isn't used.", "method": "Plane-wave PAW DFT in our DFT code. rev-vdW-DF2 made the structures and vibrations, from starts that learned potentials proposed, and r²SCAN+rVV10, optB88-vdW and RPBE are single points on those structures. optB88-vdW is close kin to rev-vdW-DF2, so their agreement shows little, and RPBE has no dispersion, so it binds large fragments too weakly. A star marks what is adsorbed. Each fragment is alone in its cell on a clean face, where a film that grows is crowded and rough. Energies are electronic, with no zero-point energy unless they say so. The slab is Al32Co32, with its lowest 32 atoms held, in a cell of 0.91 nm² by 22.5 Å, with a dipole correction. Its k-mesh is 2×2 shifted for structures and 3×3 shifted for energies, which are extrapolated from a Gaussian smearing of 0.2 eV. Each energy had a search for lower electronic states. rev-vdW-DF2's also tested for a magnet, and the other methods have spin only where it found one. Wavenumbers are with the slab held still, so by the reduced mass the stretch of a bond to one of its atoms is too low, by up to about half where that atom is much the lighter. Reactants and products are each at their lowest found, and apart, from runs that aren't among those timed here. Free molecules and solids were relaxed in rev-vdW-DF2 too, in cells and meshes of their own, and each method has one cutoff for them and the slab. Atoms count as bonded within 1.22 times the sum of their covalent radii plus 0.1 Å, and hollows of different stacking aren't told apart.", "search": "The learned potential PET-MAD began 18 scans and 40 guesses with the bonds half made, and refined the lowest, which it also tried at 24 other places. Another learned potential climbed from 32 copies of the lowest tops. DFT tried 1 of the lowest paths, and a lower one may exist. Moves between sites and conformers are taken to be faster than the step. One calculator jumped between all these structures, which is the likely cause of any warning on its trajectory's energy.", "known_errors": ["Against 15 barriers of small molecules on Ru, Rh, Ir and NiAl, derived from measurements (three are those of functionals that match molecular beams, one of them RPBE), the mean absolute error was 0.41 eV (46% of the mean size) in rev-vdW-DF2, 0.50 (55%) in r²SCAN+rVV10, 0.35 (39%) in optB88-vdW and 0.16 (18%) in RPBE. On average rev-vdW-DF2 put the 7 from the gas 0.56 eV (77%) too low, the 5 splittings on the surface 0.29 eV (31%) too low and the 3 recombinations 0.28 eV (22%) too high. In rev-vdW-DF2, 29 differences between them of over 0.2 eV (0.87 on average) were 58% off, and 86% had the right sign. So rev-vdW-DF2 missed our pass mark (0.2 eV and 25%, with differences under 50% off and 85% right in sign). RPBE met it. Trends between faces are barely tested. No measured case had a halogen, a precursor or a large ligand, or was on Mo or a silicide.", "In all 26 whole reactions that were checked against tabulated enthalpies (of metal halides, carbonyls and RuO₄), all four methods put the way from the gaseous precursor to the film too far uphill, by a mean 1.6 to 1.9 eV a molecule (47% to 57% of the mean size). Their spread doesn't show this error, and how it's shared among the steps is unknown.", "A random 162 steps were searched again on PET-MAD alone, about three times as hard and from another seed. In rev-vdW-DF2 its top was over 0.1 eV lower (about 14% of a typical barrier) in 24, and that much higher in 11. Only 10 of the lower ones were converged saddles that lead to the products, and those were at most 0.5 eV lower.", "As a test of the program alone, VASP made r²SCAN+rVV10 single points on the same structures for 1099 steps of smaller fragments without spin. Its barriers differed from our DFT code's by a mean 0.004 eV (0.6% of their mean size), and by at most 0.03."], "outcome": "The top is a saddle that was converged on DFT's forces, with a negative curvature along its mode. DFT relaxations from its two sides gave the structures before and after it. Those could stop at 0.05 eV/Å, so either may be a shelf and no true minimum.", "top_above_the_reactants_eV": {"rev-vdW-DF2": 0.04, "r²SCAN+rVV10": 0.05, "optB88-vdW": 0.05, "RPBE": 0.04, "range": "0.01 eV, of values near zero (0.01 eV without RPBE)"}, "top_above_the_free_molecule_eV": {"rev-vdW-DF2": -3.85, "r²SCAN+rVV10": -4.49, "optB88-vdW": -3.52, "RPBE": -2.26, "range": "2.23 eV, 63% of their mean size (0.97 eV without RPBE)", "signs": "agree"}, "reaction_energy_eV": {"rev-vdW-DF2": -0.08, "r²SCAN+rVV10": -0.09, "optB88-vdW": 0.01, "RPBE": 0.01, "range": "0.10 eV, of values near zero (0.10 eV without RPBE)", "signs": "too near zero to tell"}, "rates": {"about": "By transition-state theory, at kT/h over the highest in free energy of the top and the two sides, with no tunnelling, diffusion or count of equivalent paths. Where two fragments meet, a constant is per site, and is to be multiplied by both coverages. The adsorbate's atoms vibrate harmonically on a rigid slab, with imaginary modes and those under 50 cm⁻¹ raised to that, which understates the entropy of what is loosely bound.", "°C": [200, 300, 400], "forward": {"rev-vdW-DF2_zero_point_change_to_the_top_eV": -0.04, "rev-vdW-DF2_prefactor_over_the_top_at_300_°C_per_s": "8.7e+12", "log10_rate_constant_per_s": {"rev-vdW-DF2": [12.9, 13.0, 13.0], "r²SCAN+rVV10": [12.8, 12.9, 12.9], "optB88-vdW": [12.8, 12.8, 12.9], "RPBE": [12.9, 13.0, 13.0], "range": [0.1, 0.2, 0.1], "range_without_RPBE": [0.1, 0.2, 0.1]}}, "backward": {"rev-vdW-DF2_zero_point_change_to_the_top_eV": -0.01, "rev-vdW-DF2_prefactor_over_the_top_at_300_°C_per_s": "8.7e+12", "log10_rate_constant_per_s": {"rev-vdW-DF2": [11.8, 12.0, 12.2], "r²SCAN+rVV10": [11.5, 11.8, 12.0], "optB88-vdW": [12.5, 12.6, 12.7], "RPBE": [12.7, 12.8, 12.8], "range": [1.2, 1.0, 0.8], "range_without_RPBE": [1.0, 0.8, 0.7]}}, "from_the_gas": {"about": "Of an ideal gas that is trapped at every collision, and then either leaves or takes this step, on 15 sites a nm².", "collisions_per_site_and_s_at_10_Pa": [8300.0, 7600.0, 7000.0], "log10_chance_per_collision": {"rev-vdW-DF2": [0.0, 0.0, 0.0], "r²SCAN+rVV10": [0.0, 0.0, 0.0], "optB88-vdW": [0.0, 0.0, 0.0], "RPBE": [0.0, 0.0, 0.0], "range": [0.0, 0.0, 0.0], "range_without_RPBE": [0.0, 0.0, 0.0]}}}, "in_rev-vdW-DF2": {"apart": {"AlH2(Cp)*": "Al to 2 Al and 2 Co; C to 1 Al and 1 Co (×2); C to 1 Co (×2); C to 1 Al; H to 1 Co", "AlH(Cp)*": "Al to 2 Al and 2 Co; C to 1 Co (×2); C to 1 Al and 1 Co (×2); H to 1 Co", "H*": "H to 2 Co"}, "along_the_path": {"before": {"eV_against_the_top_on_the_structures_mesh": -0.04, "parting_Al1–H13_Å": 1.98, "bonded": "Al to 2 Al and 2 Co; C to 1 Al and 1 Co (×2); C to 1 Co (×2); C to 1 Al; H to 1 Co"}, "top": {"eV_against_the_top_on_the_structures_mesh": 0.0, "parting_Al1–H13_Å": 2.48, "bonded": "Al to 2 Al and 2 Co; C to 1 Al and 1 Co (×2); C to 1 Co (×2); C to 1 Al; H to 1 Co"}, "after": {"eV_against_the_top_on_the_structures_mesh": -0.07, "parting_Al1–H13_Å": 3.02, "bonded": "Al to 2 Al and 2 Co; C to 1 Al and 1 Co (×2); C to 1 Co (×2); C to 1 Al; H to 2 Co"}}, "at_the_top": {"bonds_to_the_slab_Å": {"Al1–Co(s)": [2.41, 2.47], "Al1–Al(s)": [2.56, 2.9], "C2–Co(s)": [2.08], "C2–Al(s)": [2.49], "C4–Co(s)": [2.07], "C6–Al(s)": [2.25], "C8–Co(s)": [2.07], "C10–Co(s)": [2.09], "C10–Al(s)": [2.47], "H13–Co(s)": [1.56]}, "own_bonds_Å": {"C2–C4": 1.45, "Al1–C6": 2.2, "C4–C6": 1.52, "C6–C8": 1.52, "C2–C10": 1.5, "C8–C10": 1.45, "Al1–H12": 1.6}, "bader_charge_e": -0.68, "bader_charges_e": {"Al1": 1.84, "C2": -0.25, "C4": -0.2, "C6": -0.7, "C8": -0.19, "C10": -0.26}, "work_function_eV": {"clean": 5.0, "with_it": 4.4}, "d_band_centre_of_the_bonded_atoms_when_clean_eV": -0.72, "largest_move_of_a_slab_atom_Å": 0.15, "wavenumbers_cm-1": "351i 129 140 160 225 239 293 317 354 381 428 505 519 562 606 723 733 836 838 850 909 915 940 953 969 1026 1031 1145 1205 1242 1288 1311 1633 1834 2875 3026 3031 3038 3045", "structure_Å": "Al1 0.00 0.00 1.77; C2 -4.11 1.87 1.81; H3 -5.08 1.88 2.31; C4 -3.23 0.72 1.86; H5 -3.57 -0.19 2.36; C6 -1.81 1.19 2.13; H7 -1.56 1.01 3.20; C8 -1.87 2.68 1.87; H9 -1.14 3.32 2.38; C10 -3.26 3.10 1.81; H11 -3.61 4.01 2.32; H12 0.49 -0.41 3.23; H13 -1.55 -1.81 1.08; Al(s) 1.81 -1.36 -0.05; Al(s) -1.47 0.98 -0.08; Co(s) -0.67 -1.41 -0.14; Co(s) 1.00 0.96 -0.20; Al(s) -4.82 3.33 -0.09; Co(s) -3.94 0.99 -0.07; Co(s) -2.33 3.28 -0.06"}}, "notes": ["No barrier was sought between the gas and its adsorbed state."], "notes_on_the_results": {"doubts": ["AlH2(Cp)* has a ring that lies on the slab, and holds its Al by only one carbon, so it's well on the way to splitting.", "AlH(Cp)* has a ring that lies on the slab, and holds its Al by only one carbon, so it's well on the way to splitting."]}, "run_times": ["a search for a fragment's poses with the learned potential PET-MAD (77 atoms): 805 s on 16 vCPUs (AMD EPYC).", "a search for a step's saddles with the learned potential PET-MAD (77 atoms): 640 s on 16 vCPUs (AMD EPYC).", "rev-vdW-DF2 search for a saddle and its ends in our DFT code, with the learned potential PET-MAD choosing the steps (77 atoms): 181 s on 16 vCPUs (AMD EPYC).", "rev-vdW-DF2 relaxation of a slab in our DFT code (64 atoms): 17 s on 16 vCPUs (AMD EPYC).", "rev-vdW-DF2 single point on a slab in our DFT code, with a search for lower electronic states, 3 runs (64 to 77 atoms): 11 to 292 s each on 16 vCPUs (AMD EPYC).", "r²SCAN+rVV10 single point on a slab in our DFT code, with a search for lower electronic states, 2 runs (64 to 77 atoms): 62 to 144 s each on 16 vCPUs (AMD EPYC).", "optB88-vdW single point on a slab in our DFT code, with a search for lower electronic states, 2 runs (64 to 77 atoms): 23 to 44 s each on 16 vCPUs (AMD EPYC).", "RPBE single point on a slab in our DFT code, with a search for lower electronic states, 2 runs (64 to 77 atoms): 15 to 40 s each on 16 vCPUs (AMD EPYC).", "searches for saddles and their ends with a learned potential, and not DFT (77 atoms): 20 s on one shared H100.", "rev-vdW-DF2 force constants of an adsorbate by finite differences in our DFT code, 3 runs (77 atoms): 286 to 464 s each on 16 vCPUs (AMD EPYC)."]}